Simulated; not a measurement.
{"formula": "V2O5", "space_group": "Cc", "property": "point defect", "of": {"defect": "F on O's site", "site": ["O", "4a", 0.3906, 0.245, 0.6119]}, "method": {"name": "HSE06 supercell at one k-point, with the atoms held where r²SCAN left them after a search in PBEsol, and corrected for its size", "program": "VASP 6.6.1, with our DFT code for the band gap and the permittivities, and pydefect 0.10.1 for the correction"}, "notes": ["Only the nearest neighbours are listed, so longer bonds may be left out.", "In such a compound of V, HSE06's gap may be too wide as well as too narrow, and the levels' depths err with it.", "The remaining notes are on the crystal's structure and ground state.", "The gap in r²SCAN is typically 20 to 30% too narrow, by our tests."], "caution": "Some of these results are doubtful; see the notes after them.", "structure": {"cell": {"a": 7.603, "b": 7.31, "c": 7.568, "beta": 116.41}, "sites": [["V", "4a", 0, 0.1266, 0], ["V", "4a", 0.2024, 0.2708, 0.7061], ["O", "4a", 0.1191, 0.2632, 0.9038], ["O", "4a", 0.1623, -0.0197, 0.1732], ["O", "4a", 0.3306, 0.5039, 0.3222], ["O", "4a", 0.3906, 0.245, 0.6119], ["O", "4a", 0.5167, 0.1575, 0.0203]], "relaxed_in": "r²SCAN", "starting_structure": "a calculated one from the Open Quantum Materials Database"}, "values": {"host_band_gap_eV": 2.98, "stable_charges": [1, 0], "further_charges_may_be_stable": true, "transition_levels": [{"charges": "+1/0", "above_valence_band_eV": 2.35, "below_conduction_band_eV": 0.62}]}, "ground_state": {"method": "r²SCAN", "program": "our DFT code", "energy_above_hull_meV_per_atom": 15, "magnetic_order": "none"}, "notes_on_the_results": {"notes": ["Charges from +1 to −1 were calculated, in a supercell of 70 atoms whose images lie 10.5 Å apart. There, at one mean-value k-point, away from Γ, VASP relaxed twelve defect structures with PBEsol, and then, with r²SCAN, the best at each charge that the defect held. A relaxation stops, often at its first step in the second functional, once it is predicted to gain under 4 meV more in the first or 8 meV in the second, and that gain is counted. One that runs out of steps may have up to 50 meV left. The size correction (after Kumagai and Oba) uses a static permittivity of 16 to 34 by axis. Of three sites it is on the one that is lowest at a charge of +1, by 0.08 and 0.15 eV in PBEsol. Its other charges were started only there, and on another site its levels may differ. Of the five sites that O has, only three were calculated.", "VASP then ran HSE06 on two of the defect's structures and on the perfect cell, with the atoms held. Those are the states that were stable in r²SCAN or might become so, and the hybrid hasn't tested any other charge. The valence-band top is the perfect cell's highest level, moved by r²SCAN's step from its k-point to the true top, and the gap of 3.0 eV is HSE06's by our DFT code.", "As the Fermi level rises through the gap, the defect's charge goes from +1 to 0. (+1/0) lies 2.35 eV above the valence-band top and 0.62 eV below the conduction-band bottom. No negative state was found to be stable in the gap (but no starting structure put a second electron into the first one's distortion).", "Counting from the valence-band top, the study from r²SCAN's energies, in the same gap, has (+1/0) at 2.62 eV. That study's energy at a charge of 0 isn't plain r²SCAN's, whose self-interaction tends to spread a carrier. The trapped electron's energy is taken from its orbital, as calculated in the same structure without that carrier.", "At a charge of +1, it has 2 V at 1.82 to 2.08 Å, where O had 2 V at 1.71 to 1.87 Å. At a charge of 0, with one unpaired electron and 74% of the atoms' spin on one V, it has 2 V at 1.82 to 2.02 Å, where O had 2 V at 1.71 to 1.87 Å.", "At a charge of 0, HSE06 leaves a force of 0.9 eV/Å, net of any in the perfect cell, on an atom, so that state might gain up to some tenths of an eV by relaxing. With self-interaction taken out, the study in r²SCAN traps an electron 0.36 eV from the conduction-band bottom, at a charge of 0. Methods can differ by half an eV or more on such a carrier, even on one structure.", "At a charge of −1 the extra electrons spread widely from each of the search's usual starting structures that settled in PBEsol, whose conduction band lies too low. So four distorted starting structures were relaxed again at a k-point where that band lies 0.25 eV higher. None gave a settled structure with those electrons localised in the gap. A DX centre isn't ruled out.", "The remaining notes are on the crystal's structure and ground state.", "The crystal lies 15 meV per atom above another structure of this formula, one from our own calculations in space group P4/n."], "on_the_method": {"known_error": "Twenty donors' levels were 0.13 eV from measured ones on average, but the eight deeper than 0.1 eV were 0.3 off and the worst 1.2."}}, "run_times": {"this_property": ["Our DFT code, r²SCAN single point (14 atoms, 63 k-points): 11 s on 4 vCPUs (AMD EPYC).", "Our DFT code, HSE06 single point with band energies (14 atoms, 63 k-points, bands at 2 k-points): 73 s on 16 vCPUs (AMD EPYC).", "Our DFT code, r²SCAN single point with band energies (14 atoms, 96 k-points, bands at 4 k-points): 15 s on 4 vCPUs (AMD EPYC).", "Our DFT code, r²SCAN DFPT Γ-point phonons, permittivity and Born charges with their ground state (14 atoms, 100 k-points, further k-points of its own for the field's response): 50 s on 16 vCPUs (AMD EPYC).", "pydefect, finite-size charge corrections, 16 runs: 2 to 3 s each on 4 vCPUs, summing to 34 s.", "Its runs, timed or not, include those on the perfect crystal, and the semilocal search for the defect's structures."]}}